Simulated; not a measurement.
{"formula": "Cs2ReClF5", "space_group": "I4mm", "property": "magnetic ordering temperature, exchange couplings and magnons", "method": {"name": "r²SCAN fit to collinear orders' energies, with a classical Monte Carlo", "program": "The DFT code and UppASD 6.0.2", "known_error": "On insulators in our tests, it came within a quarter of the measured ordering temperature for 8 of 17, and was mostly too high."}, "notes": ["The couplings are from the energies of collinear orders, with the relaxed crystal held. 12 runs were made, in cells of up to 36 atoms. The k-meshes have 16 to 36 points.", "The magnons are from linear spin-wave theory without anisotropy.", "The Curie–Weiss temperature is much rougher than an ordering temperature, and can have the wrong sign where couplings compete.", "A coupling's neighbours are the number of such pairs that an atom of its first site has, on average.", "With the same couplings, quantum spins S would have mean-field and Curie–Weiss temperatures (S + 1)/S times as large as these classical ones.", "The values leave out spin–orbit coupling.", "The remaining notes are on the crystal's structure and ground state.", "With spin–orbit coupling a gap in r²SCAN is usually too narrow, so it needn't be nearer the real one than the gap without.", "The magnetic orders were compared without spin–orbit coupling, which is strong on Re, and can change which is lowest.", "r²SCAN can choose the wrong magnetic order, or give one to a crystal that really has none."], "caution": "The crystal's structure or ground state is in some doubt; see the notes after the results.", "values": {"neel_temperature_K": 2.4, "mean_field_temperature_K": 3.2, "curie_weiss_temperature_K": -3.4, "model_keeps_the_order": true, "magnon_bandwidth_meV": 0.55, "fastest_magnon_speed_km_per_s": 0.36, "slowest_magnon_speed_km_per_s": 0.29, "mean_spins_with_what_they_induce_μB": {"Re": 3.0}, "chief_couplings": [{"pair": "Re–Re", "distance_Å": 6.5, "neighbours": 8, "spins": "opposed", "J_meV": -0.11}, {"pair": "Re–Re", "distance_Å": 6.87, "neighbours": 4, "spins": "parallel", "J_meV": 0.0}, {"pair": "Re–Re", "distance_Å": 8.62, "neighbours": 2, "spins": "parallel", "J_meV": 0.0}]}, "structure": {"cell": {"a": 6.872, "c": 8.625}, "sites": [["Cs", "4b", 0, 0.5, 0], ["Re", "2a", 0, 0, 0.2428], ["Cl", "2a", 0, 0, 0.9689], ["F", "2a", 0, 0, 0.4688], ["F", "8c", 0.202, 0.202, 0.2479]], "relaxed_in": "r²SCAN", "starting_structure": "a calculated one from the Alexandria database"}, "ground_state": {"method": "r²SCAN", "program": "dft", "energy_above_hull_meV_per_atom": 25, "magnetic_order": "antiferromagnetic"}, "notes_on_the_results": {"notes": ["They are fitted to E = −Σ J e·e over pairs of unit vectors, so a positive J favours parallel spins. There are 3 couplings, out to 8.6 Å, which take in those of longer bonds. The fit misses the energies by 0.00 meV per spin, where those energies span 0.84 meV per spin.", "All of one atom's couplings add up to: Re +0.82 meV. In such a sum each counts as positive where it favours this order. In the model, parallel spins lie 0.84 meV per spin above this order, with the structure held.", "In the model this order is stable against every small turn, so no spiral, canting or other order lies lower.", "The remaining notes are on the crystal's structure and ground state.", "Without a U, the gap in r²SCAN of a compound with moments on an open d shell can be several times too narrow."]}, "run_times": {"this_property": ["r²SCAN single point, 10 runs (spin-polarised): from 18 s (18 atoms, 24 k-points) to 69 s (36 atoms, 16 k-points) on 4 vCPUs (Intel Xeon), summing to 7.5 min.", "r²SCAN single point, 2 runs (36 atoms, 16 k-points, spin-polarised): 9 to 14 s each on 16 vCPUs.", "UppASD, classical Heisenberg Monte Carlo temperature scan with the model's ground state and spin waves (2 spins and 14 couplings per cell, supercells of some thousands of spins): 18 s on 16 vCPUs (Intel Xeon).", "Together these used 41 vCPU-minutes."]}}